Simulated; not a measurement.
{"formula": "Ni3Rh2Se8", "space_group": "C2/m", "property": "Bader charges", "method": {"name": "r²SCAN, with Bader's analysis of the density", "program": "our DFT code", "known_error": "In our tests on over 100 crystals, our DFT code's and VASP's mean charges of an element differed by 0.01 e in the median, and by about 0.3 e at most, in perchlorates, where our DFT code's match a calculation with all the electrons."}, "notes": ["Sites are numbered by element in the order of the structure's list, and are given only where an element's atoms differ by 0.05 e or more.", "A Bader charge is not an oxidation state: in a salt it's usually smaller, and in an alloy it also counts how the atoms share the space.", "Our own script averages the atoms' charges, and gives any maximum of the density on a bond between two like atoms of a non-metal or metalloid to those atoms.", "Electrons between the atoms, as in an electride, count as an atom's unless the density has a maximum there.", "The remaining notes are on the crystal's structure and ground state.", "Without a U, r²SCAN can turn an insulating sulfide or selenide with moments into a metal, as r²SCAN did GaV₄S₈ in our tests, though most such metals had no gap in HSE06 either.", "r²SCAN can give a metal moments that are too large, or that the real one lacks, and can choose the wrong order."], "structure": {"cell": {"a": 10.714, "b": 7.26, "c": 6.181, "beta": 89.74}, "sites": [["Ni", "2a", 0, 0, 0], ["Ni", "4h", 0, 0.2491, 0.5], ["Rh", "4i", 0.2737, 0, 0.9654], ["Se", "4i", 0.1158, 0, 0.3293], ["Se", "4i", 0.3747, 0, 0.6194], ["Se", "8j", 0.1254, 0.2399, 0.8411]], "relaxed_in": "r²SCAN", "starting_structure": "a calculated one from the Alexandria database"}, "values": {"mean_charges_e": {"Ni": 0.53, "Rh": 0.3, "Se": -0.27}, "charges_of_unlike_sites_e": {"Ni1": 0.49, "Ni2": 0.54, "Se1": -0.35, "Se2": -0.23, "Se3": -0.26}, "mean_basin_volumes_Å3": {"Ni": 10.6, "Rh": 15.9, "Se": 22.1}}, "ground_state": {"method": "r²SCAN", "program": "our DFT code", "energy_above_hull_meV_per_atom": 87, "magnetic_order": "antiferromagnetic"}, "run_times": {"this_property": ["Our DFT code, r²SCAN single point with Bader charges (26 atoms, 180 k-points, spin-polarised): 4.3 min on 16 vCPUs (Intel Xeon)."]}}